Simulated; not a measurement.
{"formula": "EuY2Cu2Al7", "space_group": "R-3m", "property": "relaxed structure and formation energy", "method": {"name": "r²SCAN", "program": "dft", "known_error": "On alloys and other crystals with few anions or none in our tests, it missed measured formation enthalpies by 0.05 eV per atom and volumes by 1.5% on average. Its competing phases and elements may have used any of our builds. Put on one zero, their energies agreed within 0.13 meV per atom in nine of ten, but about one magnetic run in fifty ended in another state."}, "notes": ["A learned potential took the relaxation's first steps, and DFT finished it. No distortion of lower symmetry was looked for, except any that an order of spins or orbitals brings, so the crystal may be unstable against one.", "The hull is built from a list of measured and predicted phases of these elements, in the same method. Most of those were relaxed by a learned potential and then loosely by DFT, which in a few left the potential's cell as it was.", "In our tests the cohesive energies of 22 transition metals missed by 0.4 eV per atom on average, and a compound carries its elements' errors in proportion.", "The states at the Fermi level are averaged over about 0.1 eV.", "A label such as Al1 counts that element's sites, in the structure's order.", "Our list of phases has no other structure of this formula, so none was compared.", "r²SCAN puts Eu's filled 4f levels too high, which narrows the gap of a compound of divalent Eu or closes it, and its volume can be 5% too small.", "r²SCAN can choose the wrong magnetic order in a metal."], "values": {"formation_energy_eV_per_atom": -0.508, "energy_above_hull_meV_per_atom": 0, "cohesive_energy_eV_per_atom": 4.12, "band_gap_eV": 0.0, "states_at_fermi_level_per_eV_per_atom": 0.5, "unenhanced_sommerfeld_coefficient_mJ_per_K2_per_mol_of_atoms": 1.18, "density_g_per_cm3": 4.78, "volume_Å3_per_atom": 18.69, "magnetic_order": "antiferromagnetic", "kind_of_order_is_decided_in_this_method": true, "net_moment_μB_per_formula_unit": 0.0, "dimensions_of_bonding": 3, "is_polar": false, "nearest_neighbours_Å": {"Cu–Al": 2.54, "Al–Al": 2.71, "Eu–Cu": 3.19, "Y–Al": 3.2}, "neighbours": {"Eu": "6 Cu at 3.19 Å, 12 Al at 3.41 Å and 2 Y at 3.61 Å", "Y": "12 Al (6 at 3.20, 3 at 3.25 and 3 at 3.26 Å), 3 Y at 3.43 Å and 1 Eu at 3.61 Å", "Cu": "6 Al (3 at 2.54 and 3 at 2.58 Å), 3 Eu at 3.19 Å and 3 Cu at 3.19 Å", "Al1": "6 Al at 2.76 Å and 6 Y at 3.25 Å [icosahedron]", "Al2": "2 Cu at 2.54 and 2.58 Å, 5 Al (2 at 2.71, 1 at 2.76 and 2 at 2.81 Å), 3 Y (2 at 3.20 and 1 at 3.26 Å) and 2 Eu at 3.41 Å [icosahedron]"}, "lowest_mixture_of_other_formulas": [{"formula": "Y3Cu2Al7", "space_group": "R-3m", "share_of_atoms": 0.667, "formation_energy_eV_per_atom": -0.539, "structure_is_from": "the Materials Project"}, {"formula": "EuAl2", "space_group": "Fd-3m", "share_of_atoms": 0.167, "formation_energy_eV_per_atom": -0.442, "structure_is_from": "the Materials Project"}, {"formula": "EuCu2Al3", "space_group": "P6/mmm", "share_of_atoms": 0.167, "formation_energy_eV_per_atom": -0.409, "structure_is_from": "the Materials Project"}], "energy_above_that_mixture_meV_per_atom": -6}, "structure": {"cell": {"a": 5.528, "c": 25.426}, "sites": [["Eu", "3a", 0, 0, 0], ["Y", "6c", 0, 0, 0.142], ["Cu", "6c", 0, 0, 0.3352], ["Al", "3b", 0, 0, 0.5], ["Al", "18h", 0.1637, 0.8363, 0.2546]], "relaxed_in": "r²SCAN", "before_relaxation": {"source": "a guess, made by putting other elements into another crystal's structure, and relaxing or resizing it with learned potentials", "space_group": "R-3m", "cell": {"a": 5.515, "c": 25.449}, "sites": [["Eu", "3a", 0, 0, 0], ["Y", "6c", 0, 0, 0.1421], ["Cu", "6c", 0, 0, 0.3351], ["Al", "3b", 0, 0, 0.5], ["Al", "18h", 0.1637, 0.8363, 0.2546]]}}, "notes_on_the_results": {"notes": ["The formation energy is relative to distorted bcc Eu (antiferromagnetic in r²SCAN), hcp Y (ferromagnetic in r²SCAN, unlike the real metal; the moments lower that metal by about 40 meV per Y atom), fcc Cu and fcc Al.", "The relaxed crystal is itself among the listed phases, one built by analogy with a form of LaY₂Cu₂Al₇."]}, "run_times": {"relaxation_and_ground_state": ["The learned potential PET-OMat, first guess at the structure, which DFT may not use (12 atoms): 10 s on 4 vCPUs (AMD EPYC).", "r²SCAN single point, 2 runs (12 atoms, spin-polarised): 20 s (196 k-points, light settings) and 21 s (49 k-points) on 4 vCPUs (Intel Xeon).", "r²SCAN single point, 6 runs (spin-polarised): from 8 s (12 atoms, 256 k-points, light settings) to 1.7 min (24 atoms, 250 k-points) on 16 vCPUs (Intel Xeon), summing to 3.3 min.", "r²SCAN relaxation (12 atoms, 196 k-points, spin-polarised, 4 steps): 13 s on 16 vCPUs (Intel Xeon).", "r²SCAN single point with band energies (24 atoms, 250 k-points, bands at 180 k-points, spin-polarised): 2.0 min on 16 vCPUs (Intel Xeon).", "Together these used 93 vCPU-minutes."]}}